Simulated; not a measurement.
{"formula": "ScRuSn", "space_group": "Cmcm", "property": "Bader charges", "method": {"name": "r²SCAN, with Bader's analysis of the density", "program": "our DFT code", "known_error": "In our tests on over 100 crystals, our DFT code's and VASP's mean charges of an element differed by 0.01 e in the median, and by about 0.3 e at most, in perchlorates, where our DFT code's match a calculation with all the electrons."}, "notes": ["A Bader charge is not an oxidation state: in a salt it's usually smaller, and in an alloy it also counts how the atoms share the space.", "Our own script averages the atoms' charges, and gives any maximum of the density on a bond between two like atoms of a non-metal or metalloid to those atoms.", "Electrons between the atoms, as in an electride, count as an atom's unless the density has a maximum there.", "The values leave out spin–orbit coupling."], "caution": "The crystal's structure or ground state is in some doubt; see the notes after the results.", "values": {"mean_charges_e": {"Sc": 1.47, "Ru": -1.08, "Sn": -0.39}, "mean_basin_volumes_Å3": {"Sc": 11.9, "Ru": 20.1, "Sn": 25.4}}, "structure": {"cell": {"a": 4.359, "b": 11.959, "c": 4.411}, "sites": [["Sc", "4c", 0, 0.1099, 0.25], ["Ru", "4c", 0, 0.7547, 0.25], ["Sn", "4c", 0, 0.3851, 0.25]], "relaxed_in": "r²SCAN", "starting_structure": "a calculated one from the Alexandria database"}, "ground_state": {"method": "r²SCAN", "program": "our DFT code", "energy_above_hull_meV_per_atom": 92, "magnetic_order": "none"}, "notes_on_the_results": {"notes": ["The remaining notes are on the crystal's structure and ground state.", "The crystal lies 92 meV per atom above another structure of this formula, one from OQMD in space group I4/mmm."]}, "run_times": {"this_property": ["Our DFT code, r²SCAN single point with Bader charges (6 atoms, 864 k-points): 41 s on 4 vCPUs (Intel Xeon)."]}}